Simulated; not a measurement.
{"material": "amorphous Ta₇₂Si₂₈ oxide", "nominal_atomic_percent": {"O": 70.24, "Si": 8.33, "Ta": 21.43}, "how_its_cells_were_made": "The learned potential PET-MAD-S 1.6 cooled 6 melts of about 102 atoms (starting temperature 4300 to 4500 K) at 95 to 99 K/ps, with its pressure corrected to DFT's, to 45% of their starting temperature, and then to 300 K in a few ps. VASP, in r²SCAN+rVV10 without spin, then relaxed each glass's atoms and volume at 0 K. Springs kept the hot anions from pairing. So fast a quench leaves more disorder than a real glass has, and the composition may really crystallise or unmix.", "cell": "Number 3 of 6. One cell's values scatter about the glass's.", "atoms_in_the_cell": {"O": 71, "Si": 8, "Ta": 22}, "structure": {"method": "A learned potential's quench, last relaxed in r²SCAN+rVV10 by our DFT code.", "cubic_cell_side_angstrom": 11.463, "positions_angstrom": {"O": [[3.15, 0.97, 10.39], [5.29, 9.67, 0.47], [1.7, 8.27, 10.05], [11.18, 10.92, 3.94], [7.4, 10.76, 1.07], [5.79, 10.35, 8.84], [4.47, 6.51, 5.96], [7.19, 1.82, 1.77], [9.41, 8.33, 5.6], [8.5, 6.66, 3.47], [1.95, 3.81, 6.9], [10.78, 0.55, 9.92], [8.61, 6.39, 0.92], [2.23, 0.44, 2.79], [7.37, 10.94, 3.53], [8.39, 6.69, 7.65], [1.57, 4.73, 9.49], [11.03, 4.25, 7.97], [1.15, 2.2, 8.82], [6.62, 11.04, 6.31], [10.59, 8.7, 0.27], [5.26, 5.98, 9.3], [9.76, 2.1, 1.4], [0.94, 1.72, 0.2], [6.13, 1.3, 8.15], [9.93, 11.04, 1.12], [7.12, 2.21, 5.36], [4.65, 10.85, 3.05], [8.38, 10.65, 10.2], [3.99, 1.67, 4.3], [4.08, 11.3, 7.06], [6.45, 3.8, 7.36], [0.21, 7.26, 7.62], [10.9, 4.28, 11.46], [6.77, 7.66, 5.32], [1.64, 10.76, 8.62], [1.71, 1.47, 5.49], [5.19, 3.23, 9.64], [7.03, 8.36, 10.18], [3.39, 3.7, 11.2], [6.51, 8.21, 2.51], [0.25, 2.44, 3.13], [7.3, 4.42, 2.43], [10.72, 9.38, 9.15], [0.92, 6.66, 0.45], [2.69, 8.54, 7.47], [5.86, 0.71, 10.83], [0.62, 9.82, 6.55], [8.28, 3.64, 0.11], [7.45, 4.94, 5.31], [7.69, 5.42, 9.86], [9.37, 11.02, 5.85], [4.58, 9.1, 5.7], [10.13, 6.22, 9.69], [9.17, 1.2, 3.81], [4.15, 2.56, 7.22], [4.21, 1.52, 1.58], [2.69, 4.29, 4.39], [1.5, 4.15, 1.49], [2.71, 7.16, 3.88], [5.71, 3.51, 0.56], [1.76, 8.85, 2.07], [10.0, 5.72, 5.91], [5.27, 5.94, 3.14], [6.03, 6.1, 0.56], [5.89, 7.91, 7.7], [4.98, 3.97, 5.18], [0.92, 10.49, 11.2], [2.38, 9.76, 4.52], [0.26, 8.32, 4.21], [3.43, 6.12, 11.4]], "Si": [[5.44, 7.81, 6.18], [5.64, 11.34, 7.57], [1.09, 3.73, 8.27], [1.77, 8.49, 3.65], [7.18, 3.34, 1.24], [5.48, 2.77, 8.13], [3.83, 0.79, 2.96], [6.53, 3.71, 5.72]], "Ta": [[0.94, 8.59, 0.36], [9.18, 5.26, 11.05], [3.17, 2.9, 5.65], [6.91, 6.96, 8.99], [0.86, 0.92, 3.93], [1.27, 0.64, 9.92], [1.82, 5.1, 11.35], [0.02, 2.89, 1.21], [4.92, 5.05, 10.89], [7.88, 0.42, 5.11], [0.92, 8.89, 8.47], [7.05, 6.31, 2.18], [6.54, 10.35, 10.59], [4.48, 1.96, 11.22], [3.0, 9.91, 6.33], [10.33, 6.01, 7.77], [10.18, 10.45, 10.76], [6.08, 9.95, 2.17], [3.93, 5.74, 4.35], [8.42, 6.62, 5.31], [10.72, 9.6, 5.31], [8.69, 0.68, 2.07]]}}, "density": {"method": "The volume that VASP's r²SCAN+rVV10 gave after the learned potential's quench.", "known_error": "It was 4% from the measured density (root mean square) in 45 oxide glasses and dense films.", "g_per_cm3": 5.89}, "thermal_conductivity": {"method": "Calculated by the harmonic theory of Allen and Feldman, in r²SCAN+rVV10 without spin, by our plane-wave PAW DFT code. That relaxed the cell's atoms again at its volume, to 0.003 eV/Å, and found its force constants by perturbation theory, at 500 eV and Γ. They were interpolated to 4×4×4 wavevectors, with the long-ranged forces of the Born charges. A mode's diffusivity sums its couplings to the others by the heat flux, and we gave that sum's delta function a Gaussian's standard deviation of 1.2 meV, which is four spacings of the lower half of the modes. The modes have Bose–Einstein statistics, and the structure is frozen at every temperature. Anharmonicity, the long free paths of sound waves, any electrons' heat and a film's interfaces are left out.", "known_error": "It usually reads low, and it failed its check on films. For about 55 bulk oxide glasses at room temperature, it gave a median 0.8 of the measured value, and 0.65 to 1.1 for eight in ten. About a quarter of those were measured as diffusivities, which we multiplied by our own heat capacities. For 19 oxide and nitride films the median was 0.8 too, but that range was 0.5 to 1.6, and it predicted the changes between one laboratory's films no better than assuming none. In–Zn and In–Ga–Zn oxides read 0.45 to 0.75, and no oxide of Hf or Zr could be checked. Other temperatures are nearly unchecked, and the cold values can be much lower still, as Si₃N₄'s was at 100 K.", "at_300_k_w_per_m_k": 0.579, "along_x_y_and_z_at_300_k_w_per_m_k": [0.566, 0.599, 0.572], "by_temperature_w_per_m_k": {"100 K": 0.316, "150 K": 0.414, "200 K": 0.484, "250 K": 0.537, "300 K": 0.579, "400 K": 0.638, "500 K": 0.674, "600 K": 0.698}}, "dielectric_response": {"method": "Perturbation theory in r²SCAN+rVV10 by our DFT code, on a shifted 2×2×2 mesh, with the ions' part from the harmonic modes at Γ. One soft mode can dominate that part in a cell.", "known_error": "These weren't themselves checked against measurements. In 356 oxide cells both constants were a median 2% above those of a method in VASP, whose static constant erred by about 25% against measured oxides. That one was 1.6 to 1.8 times too high for five of nine films with much La or Zr, and only 0.4 to 0.6 of the four highest measured constants, those of Nb₂O₅, SrTa₂O₆, LaLuO₃ and a bismuth borate.", "electronic_dielectric_constant": 3.51, "static_dielectric_constant": 13.0, "mean_born_charges_e": {"O": -2.25, "Si": 4.0, "Ta": 5.8}}, "run_times": ["r²SCAN+rVV10 relaxation, perturbation theory with a field and Allen–Feldman sums in our DFT code (101 atoms): 682 s on 16 vCPUs (AMD EPYC)."]}